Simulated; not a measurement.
{"material": "amorphous BaSiO₃ on Si", "family": "amorphous insulators on silicon, germanium and other cubic channels", "design": {"channel": "Si", "host": "Ba", "guest": "Si", "share": 0.5, "nitrogen": 0}, "what": "one periodic stack of amorphous BaSiO₃ and Si(001), with two interfaces", "formula": "Ba23O85Si111", "method": "A stack is periodic, with two abrupt interfaces on Si(001), and has no native oxide, interlayer, hydrogen or fixed charge. The insulator has just enough extra anions to take the electrons of the faces' cut bonds. The insulator was melted and quenched between the faces by the learned potential PET-MAD, with every mass set to 25 u, under restraints that keep the channel whole, its back bonds free of anions, the anions apart and the film unpolarised. Then r²SCAN relaxed it for up to about eight steps at one k-point, with the channel's inner planes held, and lined up the two sides by the potentials at their atoms. The insulator's edges are medians over 6 cells of the glass alone, which PET-MAD quenched and r²SCAN relaxed. They are from PBE0 with 1/ε∞ of exact exchange, in one snapshot of PET-MAD's zero-point and 300 K vibrations. The channel's edges are HSE06's at r²SCAN's lattice, with the valence edge raised as spin–orbit coupling raises r²SCAN's. The code is our DFT code, but for the channel's lattice and spin–orbit shift and the glass's ε∞, which are VASP's.", "check_against_measurements": {"summary": "This method failed its check, against internal photoemission from one group on 12 channels and photoemission from seven groups on silicon. Between channels, a change in the insulator's conduction edge over the channel's valence edge was 0.68 eV off (root mean square), where 0.5 was allowed and predicting no change gives 0.70. A change of insulator was 0.69 eV off for electrons, against 0.64, and 0.87 for holes, against 0.92. Without silica, both were about twice as far off as predicting no change. Against internal photoemission, the conduction edges of insulators other than silica lay 0.5 eV too low on silicon, on average, and 0.5 eV too high on germanium. Barriers for holes were 0.7 eV too high on average, and Al₂O₃'s and HfO₂'s on silicon 0.9 to 2.3 eV too high. Nine of the alloy channels weren't compared, SiGe among them. The channel's gap, which the barrier for electrons subtracts, is unchecked, as are the density, the permittivity and the bonds.", "properties": {}}, "caveats": ["The potential feels no long-range field, and it sets where the ions near the interface end up, and so the interface's dipole. Melting eight pairs again in r²SCAN moved their mean barriers by up to 0.7 eV, and the standard errors leave that out.", "A stack has a gap if r²SCAN gives it over 0.3 eV at its one k-point. The others are averaged in, and the mean is unsound if they are the majority.", "By our own rule, a cell is partly crystallised if its cations' strongest Bragg peak is over half a perfect crystal's. Glassy ones have 0.15 to 0.4 of it, and some lie between.", "The hybrid's gaps of these glasses can miss those of real films by about 2 eV either way. Silica's is 9.9 eV against a measured 8.9 (Afanas'ev and Stesmans, 2000)."], "against_photoemission": "This very pair wasn't compared. In the check's Si₀.₆Hf₀.₄O₂ on Si, the insulator's conduction edge over the channel's valence edge is 0.28 eV above one group's measured value, and the barrier for holes is 1.22 eV above one group's measured value. In the check's SiO₂ on Si, the insulator's conduction edge over the channel's valence edge is 0.11 eV below the median of 3 series of measurements (whose values span 0.2 eV), and the barrier for holes is 1.13 eV above the median of 5 series of measurements (whose values span 0.5 eV). This design may miss by another amount.", "this_stack": {"electron_barrier_ev": 2.909, "hole_barrier_ev": 2.878, "r2scan_gap_at_one_k_point_ev": 0.008}, "mean_of_all_stacks": {"electron_barrier_ev": 1.823, "hole_barrier_ev": 3.963, "percent_with_a_gap": 80.0}, "partly_crystallised": false, "strongest_bragg_peak_of_the_cations": 0.212, "mean_atom_of_the_channel_faces": {"bonds_to_insulator_anions": 1.875, "bonds_to_insulator_cations": 0.0, "bonds_along_the_face": 0.125, "share_with_under_four_bonds": 0.0}, "largest_force_left_ev_angstrom": 0.124, "quench_ps": 13.8, "structure_from_learned_potential": {"lattice_angstrom": [[10.88, 0.0, 0.0], [0.0, 10.88, 0.0], [0.0, 0.0, 36.501]], "sites_fractional": [["Si", 0.9896, 0.9845, 0.376], ["Si", 0.2778, 0.2649, 0.3717], ["Si", 0.9698, 0.4774, 0.3677], ["Si", 0.2687, 0.7662, 0.3801], ["Si", 0.4835, 0.9702, 0.3783], ["Si", 0.7572, 0.2718, 0.372], ["Si", 0.4859, 0.4654, 0.3751], ["Si", 0.795, 0.7662, 0.3765], ["Si", 0.1289, 0.3723, 0.3365], ["Si", 0.3834, 0.1158, 0.3372], ["Si", 0.1317, 0.8739, 0.3386], ["Si", 0.3783, 0.6241, 0.3413], ["Si", 0.6197, 0.3712, 0.3331], ["Si", 0.8702, 0.1199, 0.3393], ["Si", 0.6297, 0.8656, 0.3411], ["Si", 0.8782, 0.6295, 0.3325], ["Si", 0.9981, 0.2459, 0.3], ["Si", 0.2498, 0.0009, 0.2993], ["Si", 0.007, 0.7546, 0.298], ["Si", 0.2524, 0.5035, 0.3002], ["Si", 0.4972, 0.244, 0.2974], ["Si", 0.7463, 0.9957, 0.3007], ["Si", 0.5032, 0.7455, 0.3011], ["Si", 0.7468, 0.5021, 0.2976], ["Si", 0.125, 0.125, 0.2608], ["Si", 0.375, 0.375, 0.2608], ["Si", 0.125, 0.625, 0.2608], ["Si", 0.375, 0.875, 0.2608], ["Si", 0.625, 0.125, 0.2608], ["Si", 0.875, 0.375, 0.2608], ["Si", 0.625, 0.625, 0.2608], ["Si", 0.875, 0.875, 0.2608], ["Si", 0.0, 0.0, 0.2235], ["Si", 0.25, 0.25, 0.2235], ["Si", 0.0, 0.5, 0.2235], ["Si", 0.25, 0.75, 0.2235], ["Si", 0.5, 0.0, 0.2235], ["Si", 0.75, 0.25, 0.2235], ["Si", 0.5, 0.5, 0.2235], ["Si", 0.75, 0.75, 0.2235], ["Si", 0.125, 0.375, 0.1863], ["Si", 0.375, 0.125, 0.1863], ["Si", 0.125, 0.875, 0.1863], ["Si", 0.375, 0.625, 0.1863], ["Si", 0.625, 0.375, 0.1863], ["Si", 0.875, 0.125, 0.1863], ["Si", 0.625, 0.875, 0.1863], ["Si", 0.875, 0.625, 0.1863], ["Si", 0.0, 0.25, 0.149], ["Si", 0.25, 0.0, 0.149], ["Si", 0.0, 0.75, 0.149], ["Si", 0.25, 0.5, 0.149], ["Si", 0.5, 0.25, 0.149], ["Si", 0.75, 0.0, 0.149], ["Si", 0.5, 0.75, 0.149], ["Si", 0.75, 0.5, 0.149], ["Si", 0.125, 0.125, 0.1118], ["Si", 0.375, 0.375, 0.1118], ["Si", 0.125, 0.625, 0.1118], ["Si", 0.375, 0.875, 0.1118], ["Si", 0.625, 0.125, 0.1118], ["Si", 0.875, 0.375, 0.1118], ["Si", 0.625, 0.625, 0.1118], ["Si", 0.875, 0.875, 0.1118], ["Si", 0.0026, 0.001, 0.0749], ["Si", 0.2502, 0.2474, 0.0745], ["Si", 0.0026, 0.5026, 0.0731], ["Si", 0.2438, 0.7506, 0.0747], ["Si", 0.5061, 0.9998, 0.0746], ["Si", 0.7491, 0.2471, 0.0748], ["Si", 0.5011, 0.4989, 0.0762], ["Si", 0.7534, 0.7472, 0.0749], ["Si", 0.128, 0.3725, 0.0367], ["Si", 0.3818, 0.1265, 0.0382], ["Si", 0.1219, 0.8769, 0.0359], ["Si", 0.3656, 0.6138, 0.0413], ["Si", 0.6221, 0.3739, 0.039], ["Si", 0.8759, 0.1225, 0.0379], ["Si", 0.6358, 0.8751, 0.0377], ["Si", 0.8826, 0.6362, 0.0353], ["Si", 0.9811, 0.2674, 0.0007], ["Si", 0.2817, 0.974, 0.0027], ["Si", 0.9602, 0.8062, 0.9966], ["Si", 0.2674, 0.4786, 0.9984], ["Si", 0.4825, 0.2719, 0.9988], ["Si", 0.7975, 0.9642, 0.9991], ["Si", 0.4835, 0.7529, 0.0095], ["Si", 0.7697, 0.4819, 0.005], ["O", 0.2248, 0.6469, 0.8331], ["O", 0.8556, 0.1582, 0.8765], ["O", 0.8789, 0.1779, 0.8008], ["Si", 0.2925, 0.1304, 0.5034], ["Si", 0.4236, 0.0959, 0.7695], ["Ba", 0.8457, 0.8925, 0.885], ["Ba", 0.777, 0.2391, 0.9336], ["O", 0.2586, 0.6058, 0.5796], ["O", 0.1217, 0.9141, 0.5918], ["O", 0.7769, 0.4701, 0.4474], ["Si", 0.3734, 0.9103, 0.874], ["Ba", 0.1478, 0.0942, 0.9077], ["O", 0.5686, 0.405, 0.6726], ["Ba", 0.4158, 0.2257, 0.6701], ["O", 0.3696, 0.3748, 0.3874], ["O", 0.0007, 0.0085, 0.8427], ["O", 0.4721, 0.1866, 0.7391], ["Si", 0.2343, 0.4646, 0.5974], ["Ba", 0.6427, 0.0848, 0.4701], ["O", 0.1108, 0.407, 0.581], ["O", 0.0077, 0.0613, 0.6622], ["O", 0.3912, 0.7305, 0.7306], ["O", 0.1568, 0.74, 0.7556], ["O", 0.554, 0.8088, 0.6439], ["O", 0.661, 0.8978, 0.8415], ["Si", 0.5205, 0.9364, 0.664], ["O", 0.3195, 0.1405, 0.7975], ["O", 0.7176, 0.5206, 0.9646], ["O", 0.4099, 0.0505, 0.8865], ["O", 0.2077, 0.5467, 0.965], ["O", 0.8943, 0.8748, 0.3911], ["O", 0.9535, 0.2393, 0.7125], ["Ba", 0.9365, 0.5301, 0.6177], ["O", 0.2513, 0.0535, 0.5415], ["Ba", 0.1708, 0.8938, 0.6781], ["Ba", 0.4605, 0.3414, 0.5329], ["O", 0.0058, 0.211, 0.9615], ["O", 0.0631, 0.2382, 0.8444], ["Si", 0.2641, 0.6536, 0.742], ["Si", 0.8927, 0.9901, 0.5381], ["O", 0.091, 0.0451, 0.7306], ["O", 0.6981, 0.2694, 0.4139], ["Ba", 0.7763, 0.8157, 0.6764], ["Si", 0.1384, 0.3587, 0.8592], ["O", 0.7137, 0.7204, 0.9244], ["Ba", 0.9986, 0.5918, 0.8099], ["O", 0.5455, 0.5427, 0.9137], ["O", 0.9809, 0.5345, 0.4094], ["O", 0.0185, 0.4633, 0.6854], ["Ba", 0.5232, 0.9761, 0.9433], ["Si", 0.1666, 0.937, 0.5492], ["Ba", 0.7249, 0.1752, 0.7501], ["O", 0.5597, 0.8943, 0.7089], ["O", 0.3729, 0.8722, 0.3892], ["O", 0.2063, 0.7124, 0.4163], ["O", 0.3854, 0.8612, 0.9975], ["Si", 0.6245, 0.6207, 0.9419], ["O", 0.8471, 0.0189, 0.7144], ["O", 0.597, 0.3412, 0.4759], ["O", 0.2079, 0.0722, 0.4692], ["Si", 0.172, 0.4668, 0.6834], ["Si", 0.1257, 0.1489, 0.4381], ["O", 0.3797, 0.9797, 0.6654], ["O", 0.3777, 0.9591, 0.7538], ["Ba", 0.3092, 0.6135, 0.9027], ["O", 0.5528, 0.2139, 0.965], ["O", 0.2308, 0.3466, 0.6996], ["O", 0.5365, 0.6849, 0.9735], ["Si", 0.6536, 0.391, 0.4389], ["O", 0.1689, 0.5821, 0.5119], ["Ba", 0.8161, 0.1295, 0.6243], ["O", 0.5618, 0.4794, 0.4139], ["Si", 0.8661, 0.5828, 0.4367], ["Si", 0.9992, 0.8216, 0.5933], ["Ba", 0.6196, 0.659, 0.8536], ["O", 0.7626, 0.0099, 0.9585], ["O", 0.9686, 0.4332, 0.7559], ["O", 0.9392, 0.6328, 0.4707], ["O", 0.8815, 0.1285, 0.5532], ["O", 0.4191, 0.891, 0.8306], ["O", 0.0437, 0.2529, 0.4557], ["Si", 0.5549, 0.9209, 0.8131], ["Si", 0.3, 0.5354, 0.8156], ["O", 0.7861, 0.4075, 0.7068], ["Si", 0.9315, 0.3893, 0.716], ["O", 0.4485, 0.8099, 0.8982], ["O", 0.5605, 0.8246, 0.7777], ["O", 0.0381, 0.7019, 0.567], ["O", 0.6171, 0.0445, 0.6549], ["Ba", 0.4698, 0.598, 0.6446], ["O", 0.3648, 0.3967, 0.5982], ["O", 0.2524, 0.2726, 0.5093], ["O", 0.2653, 0.0311, 0.9637], ["O", 0.8608, 0.6712, 0.8586], ["O", 0.0401, 0.96, 0.526], ["O", 0.9912, 0.7863, 0.9546], ["O", 0.0491, 0.0397, 0.415], ["O", 0.3771, 0.3767, 0.9899], ["O", 0.2257, 0.8066, 0.5358], ["Ba", 0.432, 0.2592, 0.8507], ["O", 0.2238, 0.209, 0.4097], ["O", 0.8829, 0.8974, 0.5757], ["O", 0.5484, 0.0258, 0.4128], ["O", 0.8736, 0.3772, 0.9936], ["O", 0.2276, 0.5921, 0.7025], ["O", 0.7805, 0.358, 0.6352], ["O", 0.9714, 0.7738, 0.6337], ["Ba", 0.1396, 0.2561, 0.7646], ["O", 0.0514, 0.4662, 0.8733], ["Si", 0.1738, 0.6671, 0.5468], ["Ba", 0.0355, 0.8354, 0.4633], ["Ba", 0.0197, 0.3031, 0.5239], ["Si", 0.9386, 0.1445, 0.8392], ["O", 0.5483, 0.0611, 0.7959], ["Ba", 0.9348, 0.5904, 0.9194], ["Si", 0.4728, 0.8493, 0.7418], ["O", 0.8695, 0.3698, 0.375], ["O", 0.4386, 0.1223, 0.5029], ["O", 0.2117, 0.4078, 0.8212], ["O", 0.3054, 0.5462, 0.7706], ["O", 0.243, 0.3132, 0.8872], ["O", 0.4284, 0.5066, 0.8355], ["O", 0.2277, 0.8914, 0.8756], ["Ba", 0.1759, 0.9122, 0.804], ["Ba", 0.1812, 0.4932, 0.449], ["O", 0.7817, 0.6841, 0.4141], ["Si", 0.9764, 0.0859, 0.7049], ["Si", 0.7117, 0.4368, 0.6671], ["O", 0.2, 0.5022, 0.6407], ["O", 0.8155, 0.9538, 0.5031], ["O", 0.729, 0.5832, 0.6585]]}, "structure_after_r2scan": {"lattice_angstrom": [[10.88, 0.0, 0.0], [0.0, 10.88, 0.0], [0.0, 0.0, 36.501]], "sites_fractional": [["Si", 0.9883, 0.9845, 0.3748], ["Si", 0.2735, 0.267, 0.3701], ["Si", 0.9692, 0.4802, 0.3662], ["Si", 0.2688, 0.7675, 0.3785], ["Si", 0.4831, 0.9724, 0.3761], ["Si", 0.7577, 0.2737, 0.3701], ["Si", 0.4849, 0.4651, 0.3735], ["Si", 0.7933, 0.7669, 0.3744], ["Si", 0.1284, 0.3758, 0.335], ["Si", 0.3805, 0.1176, 0.3363], ["Si", 0.1309, 0.8749, 0.3378], ["Si", 0.3791, 0.6248, 0.3403], ["Si", 0.6187, 0.3719, 0.3316], ["Si", 0.8708, 0.1205, 0.3383], ["Si", 0.6297, 0.8664, 0.3395], ["Si", 0.8774, 0.6313, 0.3307], ["Si", 0.9982, 0.2469, 0.2995], ["Si", 0.2494, 0.0007, 0.2988], ["Si", 0.0078, 0.756, 0.2974], ["Si", 0.2538, 0.5048, 0.2995], ["Si", 0.4961, 0.2436, 0.297], ["Si", 0.747, 0.9961, 0.3], ["Si", 0.5029, 0.7462, 0.3004], ["Si", 0.7468, 0.502, 0.2971], ["Si", 0.125, 0.125, 0.2608], ["Si", 0.375, 0.375, 0.2608], ["Si", 0.125, 0.625, 0.2608], ["Si", 0.375, 0.875, 0.2608], ["Si", 0.625, 0.125, 0.2608], ["Si", 0.875, 0.375, 0.2608], ["Si", 0.625, 0.625, 0.2608], ["Si", 0.875, 0.875, 0.2608], ["Si", 0.0, 0.0, 0.2235], ["Si", 0.25, 0.25, 0.2235], ["Si", 0.0, 0.5, 0.2235], ["Si", 0.25, 0.75, 0.2235], ["Si", 0.5, 0.0, 0.2235], ["Si", 0.75, 0.25, 0.2235], ["Si", 0.5, 0.5, 0.2235], ["Si", 0.75, 0.75, 0.2235], ["Si", 0.125, 0.375, 0.1863], ["Si", 0.375, 0.125, 0.1863], ["Si", 0.125, 0.875, 0.1863], ["Si", 0.375, 0.625, 0.1863], ["Si", 0.625, 0.375, 0.1863], ["Si", 0.875, 0.125, 0.1863], ["Si", 0.625, 0.875, 0.1863], ["Si", 0.875, 0.625, 0.1863], ["Si", 0.0, 0.25, 0.149], ["Si", 0.25, 0.0, 0.149], ["Si", 0.0, 0.75, 0.149], ["Si", 0.25, 0.5, 0.149], ["Si", 0.5, 0.25, 0.149], ["Si", 0.75, 0.0, 0.149], ["Si", 0.5, 0.75, 0.149], ["Si", 0.75, 0.5, 0.149], ["Si", 0.125, 0.125, 0.1118], ["Si", 0.375, 0.375, 0.1118], ["Si", 0.125, 0.625, 0.1118], ["Si", 0.375, 0.875, 0.1118], ["Si", 0.625, 0.125, 0.1118], ["Si", 0.875, 0.375, 0.1118], ["Si", 0.625, 0.625, 0.1118], ["Si", 0.875, 0.875, 0.1118], ["Si", 0.0013, 0.0034, 0.074], ["Si", 0.2484, 0.2489, 0.0738], ["Si", 0.0009, 0.5038, 0.0726], ["Si", 0.2429, 0.7512, 0.074], ["Si", 0.5043, 0.0002, 0.0741], ["Si", 0.7482, 0.2482, 0.0741], ["Si", 0.5002, 0.4988, 0.0756], ["Si", 0.7513, 0.7483, 0.0744], ["Si", 0.1252, 0.374, 0.0356], ["Si", 0.3783, 0.126, 0.0377], ["Si", 0.1194, 0.8774, 0.035], ["Si", 0.3649, 0.6142, 0.0404], ["Si", 0.6206, 0.3738, 0.0377], ["Si", 0.8737, 0.1244, 0.0363], ["Si", 0.633, 0.8758, 0.0366], ["Si", 0.88, 0.6372, 0.0345], ["Si", 0.9774, 0.2713, 0.9982], ["Si", 0.2781, 0.9756, 0.0009], ["Si", 0.9561, 0.8067, 0.9958], ["Si", 0.2679, 0.4788, 0.9969], ["Si", 0.479, 0.2698, 0.9977], ["Si", 0.7934, 0.9642, 0.9978], ["Si", 0.4796, 0.7547, 0.0079], ["Si", 0.7662, 0.4851, 0.0033], ["O", 0.2267, 0.6674, 0.826], ["O", 0.8321, 0.1828, 0.8717], ["O", 0.876, 0.2028, 0.7971], ["Si", 0.2907, 0.1508, 0.4992], ["Si", 0.414, 0.1112, 0.7644], ["Ba", 0.8382, 0.9051, 0.8811], ["Ba", 0.7662, 0.2376, 0.934], ["O", 0.2558, 0.6344, 0.5754], ["O", 0.1135, 0.9503, 0.5908], ["O", 0.7769, 0.4719, 0.4449], ["Si", 0.3716, 0.9224, 0.8688], ["Ba", 0.1509, 0.1118, 0.906], ["O", 0.5618, 0.4258, 0.6633], ["Ba", 0.4079, 0.2433, 0.6668], ["O", 0.3696, 0.3736, 0.3848], ["O", 0.9941, 0.0367, 0.841], ["O", 0.4651, 0.2026, 0.7343], ["Si", 0.2287, 0.4896, 0.5907], ["Ba", 0.6403, 0.086, 0.469], ["O", 0.1072, 0.4372, 0.5713], ["O", 0.9883, 0.0721, 0.6584], ["O", 0.3832, 0.7467, 0.7225], ["O", 0.1514, 0.76, 0.7476], ["O", 0.5506, 0.8338, 0.6359], ["O", 0.6585, 0.9053, 0.8336], ["Si", 0.5084, 0.9568, 0.6572], ["O", 0.3094, 0.1554, 0.7922], ["O", 0.7106, 0.5271, 0.9632], ["O", 0.4181, 0.0584, 0.8821], ["O", 0.2104, 0.5459, 0.9628], ["O", 0.8915, 0.8753, 0.3882], ["O", 0.9394, 0.2596, 0.7062], ["Ba", 0.9326, 0.5552, 0.6115], ["O", 0.234, 0.0979, 0.5397], ["Ba", 0.1609, 0.9121, 0.6792], ["Ba", 0.4693, 0.3453, 0.5319], ["O", 0.0022, 0.2164, 0.9586], ["O", 0.0452, 0.2716, 0.843], ["Si", 0.2571, 0.6686, 0.7356], ["Si", 0.8788, 0.0026, 0.5365], ["O", 0.0704, 0.0642, 0.727], ["O", 0.698, 0.2713, 0.4115], ["Ba", 0.7679, 0.8378, 0.6715], ["Si", 0.1392, 0.3799, 0.856], ["O", 0.7041, 0.7241, 0.9208], ["Ba", 0.996, 0.6049, 0.8081], ["O", 0.5388, 0.5456, 0.9111], ["O", 0.9792, 0.5384, 0.4075], ["O", 0.0088, 0.4812, 0.6786], ["Ba", 0.5169, 0.9718, 0.9411], ["Si", 0.1583, 0.9748, 0.5487], ["Ba", 0.7152, 0.2024, 0.7483], ["O", 0.5478, 0.9116, 0.7015], ["O", 0.3728, 0.8745, 0.3865], ["O", 0.2059, 0.7133, 0.4144], ["O", 0.3806, 0.8617, 0.9954], ["Si", 0.617, 0.6243, 0.9396], ["O", 0.8251, 0.0454, 0.71], ["O", 0.5977, 0.3403, 0.4736], ["O", 0.2048, 0.0818, 0.4672], ["Si", 0.162, 0.4807, 0.6774], ["Si", 0.1174, 0.1531, 0.4365], ["O", 0.3657, 0.9938, 0.6583], ["O", 0.367, 0.9763, 0.7468], ["Ba", 0.3016, 0.6162, 0.9004], ["O", 0.5454, 0.2096, 0.9632], ["O", 0.2164, 0.3582, 0.6931], ["O", 0.5277, 0.6922, 0.9701], ["Si", 0.6543, 0.3922, 0.437], ["O", 0.1689, 0.6408, 0.5058], ["Ba", 0.7997, 0.1525, 0.6224], ["O", 0.5614, 0.4799, 0.412], ["Si", 0.8638, 0.587, 0.4349], ["Si", 0.998, 0.8498, 0.5926], ["Ba", 0.6125, 0.6699, 0.8517], ["O", 0.7577, 0.0068, 0.9566], ["O", 0.9585, 0.4548, 0.7494], ["O", 0.936, 0.6386, 0.4686], ["O", 0.8506, 0.1415, 0.5494], ["O", 0.4134, 0.904, 0.8247], ["O", 0.0318, 0.2537, 0.4542], ["Si", 0.5486, 0.9319, 0.8069], ["Si", 0.2972, 0.551, 0.8096], ["O", 0.7762, 0.4305, 0.6996], ["Si", 0.9209, 0.4099, 0.7097], ["O", 0.4412, 0.8147, 0.8914], ["O", 0.5508, 0.8401, 0.7702], ["O", 0.0394, 0.7379, 0.5637], ["O", 0.5973, 0.0723, 0.6485], ["Ba", 0.4567, 0.6263, 0.6436], ["O", 0.358, 0.4207, 0.5901], ["O", 0.2603, 0.2967, 0.4996], ["O", 0.263, 0.0308, 0.9612], ["O", 0.8585, 0.6863, 0.8552], ["O", 0.0306, 0.9937, 0.5253], ["O", 0.9847, 0.7857, 0.9534], ["O", 0.0457, 0.0394, 0.4138], ["O", 0.3747, 0.3746, 0.9879], ["O", 0.2271, 0.8493, 0.5356], ["Ba", 0.4352, 0.2677, 0.8467], ["O", 0.212, 0.215, 0.4073], ["O", 0.8765, 0.9169, 0.5751], ["O", 0.5507, 0.0298, 0.4098], ["O", 0.8707, 0.3821, 0.9903], ["O", 0.2218, 0.6051, 0.6959], ["O", 0.7788, 0.3849, 0.6281], ["O", 0.9741, 0.7932, 0.6319], ["Ba", 0.1164, 0.2704, 0.7633], ["O", 0.0709, 0.4967, 0.8728], ["Si", 0.1756, 0.7069, 0.5442], ["Ba", 0.0487, 0.8347, 0.4663], ["Ba", 0.0246, 0.2835, 0.5247], ["Si", 0.927, 0.1704, 0.8373], ["O", 0.5394, 0.0734, 0.79], ["Ba", 0.9245, 0.596, 0.9178], ["Si", 0.4626, 0.8669, 0.7349], ["O", 0.8701, 0.3714, 0.3721], ["O", 0.434, 0.1264, 0.5007], ["O", 0.2032, 0.4274, 0.8161], ["O", 0.2984, 0.5613, 0.764], ["O", 0.2464, 0.3228, 0.8809], ["O", 0.4263, 0.5162, 0.828], ["O", 0.2247, 0.9148, 0.8699], ["Ba", 0.1676, 0.9272, 0.8012], ["Ba", 0.174, 0.4983, 0.452], ["O", 0.7766, 0.6838, 0.4114], ["Si", 0.9578, 0.1052, 0.7007], ["Si", 0.7048, 0.4612, 0.6598], ["O", 0.189, 0.5152, 0.6341], ["O", 0.8105, 0.9526, 0.5015], ["O", 0.7208, 0.6079, 0.6518]]}, "definitions": "The barrier for holes is the channel's valence edge less the insulator's, and that for electrons is the insulator's conduction edge less the channel's. By our own rule, the glass's valence edge passes over one filled level for every 20 anions, which in oxides usually puts it 0.2 to 0.7 eV under the highest, and with nitrogen can put it further. Its conduction edge passes over up to as many empty levels that are spread over fewer than ten atoms.", "run_times": ["r²SCAN and HSE06 on the channel's crystal in our DFT code (8 atoms): 26 s on 16 vCPUs (Intel Xeon).", "melt, quench and vibrations of the glass with PET-MAD, 6 runs (105 atoms): 1,019 to 1,570 s each on 4 vCPUs (AMD EPYC, Intel Xeon).", "r²SCAN relaxation of the glass in our DFT code, 6 runs (105 atoms): 133 to 418 s each on 16 vCPUs (AMD EPYC).", "levels of the glass in our DFT code, once with HSE06 and twice with dielectric-dependent PBE0, 6 runs (105 atoms): 228 to 705 s each on 16 vCPUs (AMD EPYC, Intel Xeon).", "melt and quench of the insulator on the channel with PET-MAD, 10 runs (219 atoms): 953 to 1,199 s each on 16 vCPUs (AMD EPYC, Intel Xeon).", "r²SCAN relaxation of the stack in our DFT code, 10 runs (219 atoms): 134 to 570 s each on 16 vCPUs (AMD EPYC, Intel Xeon)."]}